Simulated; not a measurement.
{"formula": "Zn2P2S6", "space_group": "C2/m", "property": "an insulator's quasiparticle gap, as photoemission measures it", "method": {"name": "a repeat of G₀W₀, starting from the crystal as relaxed in r²SCAN+rVV10", "program": "VASP 6.6.1", "settings": {"start": "r²SCAN"}, "as_run": ["G₀W₀ was repeated only on a coarser k-mesh and with the smaller bases, with no estimate of the repeat's own error. The corrections for finer meshes and for the largest basis are our DFT code's in both results, and are unchecked."], "by_quantity": ["band gap, least direct gap: G₀W₀ from r²SCAN"], "the_first_calculation_in_general": "One step of many-body perturbation theory corrects a starting functional's band edges for screened exchange and correlation. Excitons, phonons and spin–orbit coupling, which usually lower absorption edges, are left out. Started from r²SCAN it averaged 0.1 eV above 24 simple solids' measured gaps, and started from HSE06 0.3, scattering by 0.2. From r²SCAN, shallow filled d levels left gaps too narrow, by 1.4 eV in CuCl and 0.5 in ZnO, probably partly because our basis is incomplete. Our DFT code calculates the quasiparticle levels. Our own scripts extrapolate them in plane waves and k-points, interpolate the corrections onto the crystal's denser bands, and for heavy atoms may estimate spin–orbit coupling from its effect in r²SCAN."}, "caution": "Some of these results are doubtful; see the notes after them.", "values": {"band_gap_by_G₀W₀_from_r²SCAN_in_eV": 3.5, "least_direct_gap_by_G₀W₀_from_r²SCAN_in_eV": 3.95, "excess_of_the_least_direct_gap_over_the_band_gap_by_G₀W₀_from_r²SCAN_in_eV": 0.45}, "structure": {"cell": {"a": 5.946, "b": 10.297, "c": 6.758, "beta": 106.93}, "sites": [["Zn", "4g", 0, 0.1674, 0], ["P", "4i", 0.4434, 0, 0.8303], ["S", "4i", 0.2505, 0, 0.2462], ["S", "8j", 0.2474, 0.3345, 0.2474]], "relaxed_in": "r²SCAN+rVV10", "starting_structure": "a calculated one from the Materials Project"}, "notes_on_the_results": {"notes": ["VASP repeated G₀W₀ from r²SCAN on the ground state's structure, with its own PAW files, on 4 k-points. A band edge lies off that mesh, so the two codes are taken to differ there as they do on it. VASP also repeated the runs that extrapolate the basis, up to a cutoff of 165 eV in the screening, on a coarse mesh. The corrections for finer meshes and higher cutoffs are our DFT code's.", "Band gap by G₀W₀: 3.50 eV with VASP's runs in place of those of our DFT code, against 3.49 from our DFT code alone. The least direct gap is 3.95 eV, against 3.93.", "G₀W₀ was repeated only on a coarser k-mesh and with the smaller bases, with no estimate of the repeat's own error. The corrections for finer meshes and for the largest basis are our DFT code's in both results, and are unchecked."]}, "run_times": {"this_calculation": ["VASP, G₀W₀@r²SCAN quasiparticle energies with their ground state, 3 runs (10 atoms, 4 k-points): from 3.7 min (528 bands, 105 eV screening cutoff) to 8.2 min (992 bands, 165 eV screening cutoff) on 16 vCPUs, summing to 16 min."]}}